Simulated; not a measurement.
{"formula": "Ir3ZnIn2", "space_group": "P4/mmm", "property": "relaxed structure and formation energy", "method": {"name": "r²SCAN", "program": "our DFT code", "known_error": "On alloys and other crystals with few anions or none in our tests, it missed measured formation enthalpies by 0.05 eV per atom and volumes by 1.5% on average. Its competing phases and elements may have used any of our builds. Put on one zero, their energies agreed within 0.13 meV per atom in nine of ten, but about one magnetic run in fifty ended in another state."}, "notes": ["The values with spin–orbit coupling rest on a further run, with no atom moved. All the others leave it out. In our tests on six compounds, our DFT code and VASP differed by 0.01 eV per atom on average in the coupling's effect on the formation energy.", "The hull is built from a list of measured and predicted phases of these elements, in the same method. Most of those were relaxed by a learned potential and then loosely by DFT, which in a few left the potential's cell as it was.", "In our tests the cohesive energies of 22 transition metals missed by 0.4 eV per atom on average, and a compound carries its elements' errors in proportion.", "The states at the Fermi level are averaged over about 0.1 eV.", "A label such as Ir1 counts that element's sites, in the structure's order.", "The formation energy is relative to fcc Ir, hcp Zn and tetragonal In.", "Our list of phases has no other structure of this formula, so none was compared."], "values": {"formation_energy_eV_per_atom": -0.173, "energy_above_hull_meV_per_atom": 62, "cohesive_energy_eV_per_atom": 4.78, "band_gap_eV": 0.0, "states_at_fermi_level_per_eV_per_atom": 0.2, "unenhanced_sommerfeld_coefficient_mJ_per_K2_per_mol_of_atoms": 0.47, "density_g_per_cm3": 15.41, "volume_Å3_per_atom": 15.65, "magnetic_order": "none", "formation_energy_with_spin_orbit_eV_per_atom": -0.149, "band_gap_with_spin_orbit_eV": 0.0, "states_at_fermi_level_with_spin_orbit_per_eV_per_atom": 0.21, "dimensions_of_bonding": 3, "is_polar": false, "nearest_neighbours_Å": {"Ir–Zn": 2.65, "Ir–In": 2.76}, "neighbours": {"Ir1": "8 In at 2.79 Å and 4 Ir at 3.15 Å", "Ir2": "4 Zn at 2.65 Å, 4 In at 2.76 Å and 5 Ir (1 at 2.86 and 4 at 3.15 Å)", "Zn": "8 Ir at 2.65 Å and 2 In at 3.05 Å", "In": "8 Ir (4 at 2.76 and 4 at 2.79 Å), 1 Zn at 3.05 Å and 4 In at 3.15 Å"}, "shortest_distances_of_other_pairs_Å": {"Zn–Zn": 3.15}, "lowest_mixture_of_other_formulas": [{"formula": "Ir2ZnIn2", "space_group": "Immm", "share_of_atoms": 0.833, "formation_energy_eV_per_atom": -0.282, "structure_is_from": "Alexandria"}, {"formula": "Ir", "share_of_atoms": 0.167}], "energy_above_that_mixture_meV_per_atom": 62}, "structure": {"cell": {"a": 3.154, "c": 9.441}, "sites": [["Ir", "1a", 0, 0, 0], ["Ir", "2g", 0, 0, 0.3484], ["Zn", "1d", 0.5, 0.5, 0.5], ["In", "2h", 0.5, 0.5, 0.1767]], "relaxed_in": "r²SCAN", "before_relaxation": {"source": "a guess, made by putting other elements into a known structure and scaling its cell", "space_group": "P4/mmm", "cell": {"a": 3.174, "c": 9.518}, "sites": [["Ir", "1a", 0, 0, 0], ["Ir", "2g", 0, 0, 0.3267], ["Zn", "1d", 0.5, 0.5, 0.5], ["In", "2h", 0.5, 0.5, 0.1705]]}}, "notes_on_the_results": {"notes": ["DFT reaches this structure both by itself and after a learned potential has taken the relaxation's first steps. No distortion of lower symmetry was looked for, except any that an order of spins or orbitals brings, so the crystal may be unstable against one.", "No lower state came from starting with parallel spins."]}, "run_times": {"relaxation_and_ground_state": ["The learned potential PET-MAD, first guess at the structure, which DFT may not use (6 atoms): 15 s on 4 vCPUs (AMD EPYC).", "Our DFT code, r²SCAN single point, 6 runs (6 atoms): from 6 s (324 k-points, light settings) to 12 s (968 k-points) on 4 vCPUs (AMD EPYC), summing to 57 s.", "Our DFT code, r²SCAN relaxation, 2 runs (6 atoms): 11 s (144 k-points, 6 steps) and 15 s (392 k-points, 5 steps) on 4 vCPUs (AMD EPYC).", "Our DFT code, r²SCAN relaxation (6 atoms, 968 k-points, 5 steps): 9 s on 16 vCPUs (AMD EPYC).", "Our DFT code, r²SCAN single point with band energies (6 atoms, 486 k-points, bands at 234 k-points): 18 s on 4 vCPUs (AMD EPYC).", "Our DFT code, r²SCAN single point with density of states (6 atoms, 243 k-points, 1,944-point k-mesh for the density of states): 11 s on 4 vCPUs (AMD EPYC).", "Our DFT code, r²SCAN+SOC single point with density of states (6 atoms, 243 k-points, 1,944-point k-mesh for the density of states): 18 s on 16 vCPUs (AMD EPYC).", "Together these used 16 vCPU-minutes."]}}